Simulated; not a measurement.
{"formula": "Cs2ZnTeS", "space_group": "P2_1/m", "property": "spin–orbit splittings at the band edges", "method": {"name": "r²SCAN with spin–orbit coupling", "program": "dft", "known_error": "In our tests on 11 semiconductors with no atom heavier than tellurium, r²SCAN's split-off energies were typically 5% under the measured ones (in Carrier and Wei, arXiv:cond-mat/0403409), while its gaps are usually too narrow, and its spin splittings have had only one test against measurement (Sakano et al., arXiv:1205.3005)."}, "notes": ["The bands, and so the gap, were made self-consistent with spin–orbit coupling, with no atom moved.", "The crystal has an inversion, which with time reversal keeps every level twofold, so no band's spins are split.", "Coordinates of k are in the reciprocal axes of the conventional cell.", "The remaining notes are on the crystal's structure and ground state.", "The gap in r²SCAN+rVV10 is typically 20 to 30% too narrow, by our tests."], "values": {"r²SCAN_gap_without_the_coupling_eV": 2.09, "r²SCAN_gap_with_the_coupling_eV": 2.07, "valence_top_at": "zone-boundary point k = (0.5, 0, 0)", "conduction_bottom_at": "Γ", "valence_spin_splitting_meV": 0, "valence_spin_splitting_coefficient_α_eV_Å": 0, "conduction_spin_splitting_meV": 0, "conduction_spin_splitting_coefficient_α_eV_Å": 0}, "structure": {"cell": {"a": 8.183, "b": 4.447, "c": 11.404, "beta": 108.07}, "sites": [["Cs", "2e", 0.1753, 0.25, 0.3946], ["Cs", "2e", 0.229, 0.25, 0.9606], ["Zn", "2e", 0.5249, 0.25, 0.7426], ["Te", "2e", 0.6593, 0.25, 0.3036], ["S", "2e", 0.8038, 0.25, 0.8221]], "relaxed_in": "r²SCAN+rVV10", "starting_structure": "a calculated one from the Alexandria database"}, "ground_state": {"method": "r²SCAN+rVV10", "program": "dft", "energy_above_hull_meV_per_atom": 78, "magnetic_order": "none"}, "notes_on_the_results": {"notes": ["Without the coupling, neither edge is a threefold level that lies clear of the other bands, so no split-off energy is given."]}, "run_times": {"this_property": ["r²SCAN single point, 2 runs (10 atoms): 19 s (30 k-points) and 26 s (120 k-points) on 4 vCPUs (Intel Xeon).", "r²SCAN single point with band energies (10 atoms, 30 k-points, bands at 71 k-points): 15 s on 16 vCPUs (Intel Xeon).", "r²SCAN single point with band energies (10 atoms, 30 k-points, bands at 20 k-points): 28 s on 4 vCPUs (Intel Xeon).", "r²SCAN+SOC single point with band energies (10 atoms, 30 k-points, with a search for the band edges over many further k-points): 20 s on 16 vCPUs (Intel Xeon).", "Together these used 14 vCPU-minutes."]}}